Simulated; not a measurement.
{"formula": "Zr2IrZn16", "space_group": "R3m", "property": "electric field gradients and quadrupole couplings", "method": {"name": "r²SCAN", "program": "dft", "known_error": "These runs use's own PAW data, which differ from the ground state's."}, "notes": ["The gradients are for atoms at rest. Vzz is the tensor's principal value of largest size. A coupling is the size of eQVzz/h, for the isotope's tabulated quadrupole moment Q (Stone, IAEA, INDC(NDS)-0833, 2021). A site's number counts its element's sites in the structure's order.", "Spin–orbit coupling is left out, which can move the gradients at and beside Ir. In our tests it moved some heavy elements' by next to nothing, and Bi's in Bi₂Se₃ by over half."], "caution": "Some of these results are doubtful; see the notes after them.", "structure": {"cell": {"a": 8.7, "c": 12.775}, "sites": [["Zr", "3a", 0, 0, 0], ["Zr", "3a", 0, 0, 0.338], ["Ir", "3a", 0, 0, 0.5586], ["Zn", "3a", 0, 0, 0.7653], ["Zn", "9b", 0.1638, 0.8362, 0.1446], ["Zn", "9b", 0.1665, 0.8335, 0.496], ["Zn", "9b", 0.1749, 0.8251, 0.8468], ["Zn", "18c", 0.0409, 0.3732, 0.3276]], "relaxed_in": "r²SCAN", "starting_structure": "a calculated one from the Alexandria database"}, "values": {"sites": {"Zr1": {"Vzz_1e21_V_per_m2": 0.23, "asymmetry": 0.0, "isotope": "91Zr", "quadrupole_coupling_size_MHz": 0.969, "highest_NQR_line_MHz": 0.291}, "Zr2": {"Vzz_1e21_V_per_m2": -3.72, "asymmetry": 0.0, "isotope": "91Zr", "quadrupole_coupling_size_MHz": 15.8, "highest_NQR_line_MHz": 4.75}, "Ir": {"Vzz_1e21_V_per_m2": -4.97, "asymmetry": 0.0, "Vzz_axis": "along c (along its bonds to Zn and Zr)", "isotope": "191Ir", "quadrupole_coupling_size_MHz": 98.0, "highest_NQR_line_MHz": 49.0}, "Zn1": {"Vzz_1e21_V_per_m2": -5.86, "asymmetry": 0.0, "isotope": "67Zn", "quadrupole_coupling_size_MHz": 17.3, "highest_NQR_line_MHz": 5.19}, "Zn2": {"Vzz_1e21_V_per_m2": -3.69, "asymmetry": 0.93, "isotope": "67Zn", "quadrupole_coupling_size_MHz": 10.9, "highest_NQR_line_MHz": 2.91}, "Zn3": {"Vzz_1e21_V_per_m2": -2.84, "asymmetry": 0.53, "isotope": "67Zn", "quadrupole_coupling_size_MHz": 8.38, "highest_NQR_line_MHz": 2.4}, "Zn4": {"Vzz_1e21_V_per_m2": -2.24, "asymmetry": 0.58, "isotope": "67Zn", "quadrupole_coupling_size_MHz": 6.62, "highest_NQR_line_MHz": 1.88}, "Zn5": {"Vzz_1e21_V_per_m2": 2.45, "asymmetry": 0.88, "isotope": "67Zn", "quadrupole_coupling_size_MHz": 7.23, "highest_NQR_line_MHz": 1.95}}}, "ground_state": {"method": "r²SCAN", "program": "dft", "energy_above_hull_meV_per_atom": 36, "magnetic_order": "none"}, "notes_on_the_results": {"notes": ["By Löwdin's projections in the DFT code, Ir's d orbitals hold 8.53 electrons, and dxy + dx²−y² − (dxz + dyz)/2 − dz² is +0.07, with z along the axis of Vzz. These counts move charge from anions to cations, so they compare only between sites with like neighbours, and to about 0.03 electron. A positive imbalance makes Vzz more positive, but uneven p orbitals, which aren't counted, often outweigh it.", "The gradient at Ir is less sure than the known error says.", "At Zr1, Zr2, Zn1, Zn2, Zn3, Zn4 and Zn5, a coarser mesh of k-points may change the gradient by up to a quarter, or by 0.04 × 10²¹ V/m² where it is small.", "Where the asymmetry is near 1, Vzz's sign and axis say little."]}, "run_times": {"this_property": ["r²SCAN single point with electric field gradients (19 atoms, 864 k-points): 4.0 min on 4 vCPUs (Intel Xeon).", "r²SCAN single point with electric field gradients on a coarser k-mesh as a check (19 atoms, 400 k-points): 52 s on 4 vCPUs (Intel Xeon).", "r²SCAN single point (19 atoms, 400 k-points): 27 s on 16 vCPUs (AMD EPYC).", "Together these used 27 vCPU-minutes."]}}